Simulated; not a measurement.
{"reaction": "CoCl2(py) → CoCl2 + pyridine", "what": "Loss of py from dichloro(pyridine)cobalt as a neutral molecule, in the gas", "ligands": {"py": "pyridine"}, "about": "Each species is calculated as one uncharged molecule in vacuum, in its lowest form found, whatever its form in a real solid, liquid or vapour. Molecules are chosen to fill series, and some have never been made.", "series": ["Loss of py from MCl2(py) as a neutral molecule, in the gas", "Loss of L from CoCl2L as a neutral molecule, in the gas"], "method": {"program": "The DFT code, in Gaussian basis sets, with all electrons and scalar relativity (X2C).", "structures": "Shapes, conformers and spins were searched with the learned potential OrbMol-v2. The lowest few of each spin were then relaxed in PBE0-D3(BJ), which also gave the harmonic vibrations. That used x2c-TZVPPall on C and H, and the energies' basis on other atoms.", "energies": "Single points on those structures, each with a search for lower electronic states, in x2c-TZVPPall (quadruple zeta from K on) with added diffuse functions, and with no counterpoise correction. Open shells are unrestricted, and so is a singlet where that lowers it. Each species has the spin that is lowest in ωB97M-V, which is the main method. ωB97M(2) is a double hybrid. Its second-order term can fail badly for a partly filled d shell, above all in the first row.", "CCSD(T)": "On restricted Hartree–Fock orbitals, in x2c-TZVPPall, plus MP2's change on going to x2c-QZVPPall with added diffuse functions. Hf to Hg instead have cc-pwCVTZ-PP and cc-pwCVQZ-PP, with core potentials. The valence is correlated, with any shells just under it, and the rest is frozen. It isn't extrapolated to a complete basis.", "thermal_terms": "An ideal gas at 1 bar, of rigid rotors with PBE0-D3(BJ)'s unscaled harmonic vibrations. The entropy of modes under about 100 cm⁻¹ is damped by Grimme's formula. Only one conformer counts, so entropies and free energies of floppy molecules are rough. All the methods share these terms, and the spin–orbit shift.", "charges_and_bond_orders": "Intrinsic charges and spin populations come from the DFT code's own form of intrinsic atomic orbitals, and bond orders are Wiberg–Mayer indices in similar orbitals.", "spin_orbit_coupling": "Only degenerate radicals' first-order lowering is counted, from their PBE0 orbitals, or for a free atom from the DFT code's built-in PBE atom."}, "check_against_measurements": "On 25 measured binding enthalpies of neutral ligands (mostly CO on transition metals, and amines and ethers on group 13), ωB97M-V is off by a mean of 13 kJ/mol (12%), and misses the marks that were set beforehand. Its changes between like molecules are 52% off, and 23 of the 27 clear ones have the right sign. The other methods' mean errors are PBE0-D3(BJ) 14% (a miss), r²SCAN-D4 17% (a miss), ωB97M(2) 27% (a miss), CCSD(T) 9.9% on 18. CCSD(T)'s leaves out 2 cases with a free Cu atom or opposed spins, withheld by a rule made after this check showed that such values can be far off.", "check_of_the_search": "Of 139 random reactions that were searched again, with 2.5 times the effort and other random starts, 0 of 263 species and 2 of 32 saddles came out over 4 kJ/mol lower. The largest fall in a barrier was 41 kJ/mol (13%). The reaction enthalpies moved by a mean of 0.1 kJ/mol (0.04%). That leaves out 1 whose repeat hadn't ended.", "doubts": ["Some of these results are doubtful; see the notes after them."], "products_less_reactants": {"enthalpy_at_298_K_kJ_per_mol": {"ωB97M-V": 120.4, "PBE0-D3(BJ)": 124.4, "r²SCAN-D4": 123.2, "ωB97M(2)": 125.0, "CCSD(T)": 131.0}, "agreement": "The 5 values agree on its sign. They span 11 kJ/mol, or 9% of ωB97M-V's.", "its_parts_kJ_per_mol": {"ωB97M-V electronic energy": 131.7, "spin–orbit shift": -6.2, "PBE0-D3(BJ) zero-point energy": -5.6, "heating to 298 K": 0.5}, "PBE0-D3(BJ)_entropy_at_298_K_J_per_mol_K": 143, "ωB97M-V_Gibbs_energy_at_1_bar_kJ_per_mol": {"298 K": 78, "500 K": 47, "700 K": 16}, "D3(BJ)_dispersion's_part_of_PBE0's_value_kJ_per_mol": 12.5}, "the_broken_bond_in_PBE0-D3(BJ)": {"ligand": "py", "distances_Å": {"Co–N": 2.043}, "bond_order": 0.3, "relaxed_force_constant_N_per_m": 127, "ligand's_intrinsic_charge_e": 0.13, "ligand's_Bader_charge_e": 0.13, "electronic_energy_to_part_the_unrelaxed_fragments_kJ_per_mol": 158, "their_relaxation_afterwards_kJ_per_mol": {"the rest": -21, "the ligand": -2}}, "ceilings_on_the_rate": {"method": "A rough ceiling, as no path was searched: the equilibrium constant, times the rate at which the two products would rejoin if every collision of hard spheres 5 Å across did so, and at most kT/h. A barrier to rejoining, a change of spin or the need to line up makes the real rate lower, perhaps by powers of ten. It's the forward rate alone, in the high-pressure limit, so a small molecule at a reactor's pressure can be far slower, and a surface far faster. The rates aren't checked against measurements, and an error of 10 kJ/mol changes one 8-fold at 300 °C. The methods share their entropies, whose error can be tenfold too, and isn't in the spread.", "200 °C": {"log10_of_the_rate_per_s": {"ωB97M-V": 4.1, "PBE0-D3(BJ)": 3.7, "r²SCAN-D4": 3.8, "ωB97M(2)": 3.6, "CCSD(T)": 2.9}, "spread_across_methods_in_powers_of_ten": 1.2, "in_ωB97M-V": {"set_by": "the products' parting", "ΔH_kJ_per_mol": 120, "log10_of_the_prefactor_of_exp(−ΔH/RT)_per_s": 17.3}}, "300 °C": {"log10_of_the_rate_per_s": {"ωB97M-V": 6.4, "PBE0-D3(BJ)": 6.1, "r²SCAN-D4": 6.2, "ωB97M(2)": 6.0, "CCSD(T)": 5.5}, "spread_across_methods_in_powers_of_ten": 1.0, "in_ωB97M-V": {"set_by": "the products' parting", "ΔH_kJ_per_mol": 119, "log10_of_the_prefactor_of_exp(−ΔH/RT)_per_s": 17.3}}, "400 °C": {"log10_of_the_rate_per_s": {"ωB97M-V": 8.1, "PBE0-D3(BJ)": 7.8, "r²SCAN-D4": 7.9, "ωB97M(2)": 7.7, "CCSD(T)": 7.2}, "spread_across_methods_in_powers_of_ten": 0.8, "in_ωB97M-V": {"set_by": "the products' parting", "ΔH_kJ_per_mol": 118, "log10_of_the_prefactor_of_exp(−ΔH/RT)_per_s": 17.2}}}, "species": [{"species": "CoCl2(py)", "name": "dichloro(pyridine)cobalt", "formula": "C5H5Cl2CoN", "spin": "quartet", "⟨S²⟩_in_ωB97M-V": 3.759, "spins_tried": ["doublet", "quartet"], "electronic_energies_of_other_low_spins_over_this_one_kJ_per_mol": {"broken-symmetry doublet (a mixture of spins, with ⟨S²⟩ = 1.30 in ωB97M-V)": {"ωB97M-V": 83.2, "PBE0-D3(BJ)": 81.3, "r²SCAN-D4": 53.9, "ωB97M(2)": 66.2}}, "starts_relaxed": {"by the learned potential": 46, "by DFT, until clearly higher": 2}, "in_PBE0-D3(BJ)": {"bonds_to_the_centre": [{"ligand": "Cl", "count": 2, "distances_Å": {"Co–Cl": 2.152}, "bond_order": 0.56, "relaxed_force_constant_N_per_m": 190, "ligand's_intrinsic_charge_e": -0.66}, {"ligand": "py", "count": 1, "distances_Å": {"Co–N": 2.043}, "bond_order": 0.3, "relaxed_force_constant_N_per_m": 127, "ligand's_intrinsic_charge_e": 0.13}], "angles_degrees": {"Cl–Co–Cl": [147], "Cl–Co–N": [105, 108]}, "centre's_charge_e": {"intrinsic": 1.2, "Bader": 1.19}, "centre's_intrinsic_spin_population": 2.72, "dipole_moment_D": 8.07, "highest_filled_level_eV": -7.46, "orbital_gap_eV": 5.02, "zero_point_energy_kJ_per_mol": 246.0, "entropy_at_298_K_J_per_mol_K": 425, "strongest_harmonic_infrared_bands_[cm⁻¹,km/mol]": [[438, 104], [721, 47], [1252, 29], [1495, 38], [1678, 28]], "atoms_Å": "Co 0.000 0.000 0.000; Cl 2.149 -0.110 -0.006; Cl -1.759 1.154 -0.493; C -2.022 -1.933 0.958; C -2.532 -3.092 1.511; C -1.652 -4.071 1.941; C -0.291 -3.856 1.804; C 0.144 -2.673 1.242; N -0.707 -1.729 0.826; H -2.659 -1.131 0.604; H -3.603 -3.216 1.598; H -2.023 -4.990 2.378; H 0.432 -4.593 2.127; H 1.195 -2.449 1.109"}}, {"species": "CoCl2", "name": "cobalt dichloride", "formula": "Cl2Co", "spin": "quartet", "⟨S²⟩_in_ωB97M-V": 3.762, "spins_tried": ["doublet", "quartet"], "starts_relaxed": {"by the learned potential": 14, "by DFT, until clearly higher": 7}, "in_PBE0-D3(BJ)": {"bonds_to_the_centre": [{"ligand": "Cl", "count": 2, "distances_Å": {"Co–Cl": 2.078}, "bond_order": 0.7, "relaxed_force_constant_N_per_m": 259, "ligand's_intrinsic_charge_e": -0.57}], "angles_degrees": {"Cl–Co–Cl": [180]}, "centre's_charge_e": {"intrinsic": 1.14, "Bader": 1.13}, "centre's_intrinsic_spin_population": 2.72, "dipole_moment_D": 0.0, "highest_filled_level_eV": -8.91, "orbital_gap_eV": 5.1, "zero_point_energy_kJ_per_mol": 6.2, "entropy_at_298_K_J_per_mol_K": 286, "strongest_harmonic_infrared_bands_[cm⁻¹,km/mol]": [[517, 136]], "atoms_Å": "Co 0.000 0.000 0.000; Cl 1.914 -0.269 0.765; Cl -1.914 0.269 -0.765"}}, {"species": "pyridine", "name": "pyridine", "formula": "C5H5N", "smiles": "c1ccncc1", "spin": "singlet"}], "notes_on_the_results": {"doubts": ["The DFT code warned of CoCl2(py) in CCSD(T) (switched reference), so that method's value is less sure."]}, "run_times": ["search over shapes, conformers and spins, with the learned potential OrbMol-v2, 3 runs (3 to 14 atoms): 10 to 107 s each on 4 vCPUs (AMD EPYC).", "PBE0-D3(BJ) relaxations and vibrations, in the DFT code (14 atoms): 1,170 s on 8 vCPUs (AMD EPYC).", "single points in four functionals, with PBE0's charges and bond orders, in the DFT code, 2 runs (14 atoms): 514 to 528 s each on 8 vCPUs (AMD EPYC).", "PBE0-D3(BJ) relaxations and vibrations, in the DFT code, 2 runs (3 to 11 atoms): 23 to 777 s each on 4 vCPUs (AMD EPYC).", "single points in four functionals, with PBE0's charges and bond orders, in the DFT code, 2 runs (3 to 11 atoms): 44 to 56 s each on 4 vCPUs (AMD EPYC).", "CCSD(T) in a triple-zeta basis, and MP2 in a quadruple-zeta one, in the DFT code, in which at least one calculation stopped for want of memory (14 atoms): 796 s on 16 vCPUs (AMD EPYC).", "CCSD(T) in a triple-zeta basis, and MP2 in a quadruple-zeta one, in the DFT code, in which at least one calculation stopped for want of memory (14 atoms): 3,149 s on 32 vCPUs (AMD EPYC).", "CCSD(T) in a triple-zeta basis, and MP2 in a quadruple-zeta one, in the DFT code (14 atoms): 5,146 s on 60 vCPUs (Intel Xeon).", "CCSD(T) in a triple-zeta basis, and MP2 in a quadruple-zeta one, in the DFT code (3 atoms): 91 s on 4 vCPUs (AMD EPYC).", "CCSD(T) in a triple-zeta basis, and MP2 in a quadruple-zeta one, in the DFT code (11 atoms): 17 s on 16 vCPUs (AMD EPYC).", "PBE0-D3(BJ) single points of the two unrelaxed fragments, in the DFT code (3 atoms): 26 s on 4 vCPUs (AMD EPYC)."]}